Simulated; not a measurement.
{"formula": "Sr4CaS5", "space_group": "I4/mmm", "property": "lattice thermal conductivity", "of": {"temperature_K": 600}, "method": {"name": "the phonons' Boltzmann equation with three-phonon, four-phonon and isotope scattering, and wave-like tunnelling between branches, on forces from r²SCAN+rVV10", "program": "The DFT code, phono3py 4.13 and FourPhonon 1.3, with our own scripts for the force constants", "known_error": "In our test of r²SCAN near 300 K on 44 crystals that are bonded in three dimensions, it lay typically 13% above single crystals' measured values and 50% above polycrystals', and one in ten was off by a factor of 2."}, "notes": ["Sr and Ca are ordered here on sites with like surroundings, over which a real sample may mix them at random. The conductivity is the ordered model's. Scattering by disorder is left out, so the disordered alloy's may be several times lower, above all where it mixes unlike masses.", "The conductivity is a mean over directions, for the perfect lattice as it is at 0 K, whether or not that survives to this temperature.", "The force constants were fitted to the forces in 82 randomly displaced supercells, with Born charges found by perturbation theory with r²SCAN.", "The strongest bonds set the cubic forces' share, which says little of a loosely held atom.", "The carriers' medians are weighted by the heat that each mode carries, and that of the free path needn't be the product of the other two. These medians follow whichever modes still carry the heat, so more scattering can raise them.", "Branches are counted from the lowest at each wavevector.", "The phonons' mesh has 1,014 wavevectors, and a listed mode's share of the heat is that of all its equivalent wavevectors together. The modes nearest Γ also stand for the longer waves that the mesh misses, so their shares, and those of the lowest frequencies, depend on the mesh.", "Tunnelling between branches is in the conductivity, and is left out of the shares of the heat and of the medians.", "An element's sites are numbered in the order in which the structure lists them.", "Wavevectors q are in the reciprocal axes of the conventional cell.", "The remaining notes are on the crystal's structure and ground state.", "The gap in r²SCAN+rVV10 is typically 20 to 30% too narrow, by our tests."], "values": {"conductivity_W_per_m_K": 4.2, "conductivity_by_axis_W_per_m_K": {"a": 4.6, "b": 4.6, "c": 3.4}, "isotopically_pure_conductivity_W_per_m_K": 4.2, "conductivity_in_100_nm_grains_W_per_m_K": 2.8, "conductivity_by_axis_within_one_100_nm_grain_W_per_m_K": {"a": 3.2, "b": 3.2, "c": 2.0}, "frequency_below_which_heat_is_carried_in_100_nm_grains_cm-1": {"50%": 81, "90%": 141}, "percent_of_heat_by_the_lowest_three_branches_in_100_nm_grains": 50, "lattice_thermal_diffusivity_mm2_per_s": 2.7, "isochoric_heat_capacity_MJ_per_m3_K": 1.54, "heat_carriers": {"median_free_path_nm": 23, "median_speed_km_per_s": 2.7, "median_lifetime_ps": 8.0, "percent_of_heat_capacity_that_carries_half_the_heat": 1.3}, "frequency_below_which_heat_is_carried_cm-1": {"50%": 61, "90%": 126}, "percent_of_heat_by_frequency_cm-1": {"0 to 20": 10, "20 to 40": 26, "40 to 60": 13, "60 to 80": 16, "80 to 100": 15, "100 to 120": 9, "120 to 140": 4, "140 to 160": 3, "over 160": 4}, "percent_of_heat_by_branch": {"1": 32, "2": 16, "3": 16, "4": 6, "5": 6, "6": 4, "7 to 30": 21}, "modes_that_carry_the_most_heat": [{"branch": 3, "at": "q = (1/13, 0, 1/3)", "equivalent_wavevectors": 8, "frequency_cm-1": 37, "speed_km_per_s": 5.1, "lifetime_ps": 38, "percent_of_heat": 5.4}, {"branch": 1, "at": "q = (1/13, 0, 0)", "equivalent_wavevectors": 4, "frequency_cm-1": 17, "speed_km_per_s": 2.9, "lifetime_ps": 190, "percent_of_heat": 5.1}, {"branch": 1, "at": "q = (1/13, 1/13, 1/3)", "equivalent_wavevectors": 8, "frequency_cm-1": 26, "speed_km_per_s": 2.7, "lifetime_ps": 100, "percent_of_heat": 3.5}, {"branch": 1, "at": "q = (1/13, 1/13, 0)", "equivalent_wavevectors": 4, "frequency_cm-1": 23, "speed_km_per_s": 2.6, "lifetime_ps": 140, "percent_of_heat": 2.6}, {"branch": 2, "at": "q = (0, 0, 1/3)", "equivalent_wavevectors": 2, "frequency_cm-1": 11, "speed_km_per_s": 2.8, "lifetime_ps": 380, "percent_of_heat": 2.6}, {"branch": 1, "at": "q = (0, 0, 1/3)", "equivalent_wavevectors": 2, "frequency_cm-1": 11, "speed_km_per_s": 2.8, "lifetime_ps": 380, "percent_of_heat": 2.6}, {"branch": 2, "at": "q = (1/13, 1/13, 0)", "equivalent_wavevectors": 4, "frequency_cm-1": 24, "speed_km_per_s": 2.7, "lifetime_ps": 110, "percent_of_heat": 2.1}, {"branch": 1, "at": "q = (1/13, 1/13, 2/3)", "equivalent_wavevectors": 8, "frequency_cm-1": 32, "speed_km_per_s": 2.7, "lifetime_ps": 75, "percent_of_heat": 2.1}], "heat_capacity_weighted_anharmonic_linewidth_percent_of_frequency": 3.8, "that_linewidth_without_four_phonon_scattering_percent": 1.5, "cubic_forces_at_classical_thermal_displacements_percent_of_harmonic": 24, "four_phonon_percent_of_heat_carrying_phonons_scattering": 14, "tunnelling_percent_of_conductivity": 6}, "structure": {"cell": {"a": 4.214, "c": 29.733}, "sites": [["Sr", "4e", 0, 0, 0.199], ["Sr", "4e", 0, 0, 0.4017], ["Ca", "2a", 0, 0, 0], ["S", "2b", 0, 0, 0.5], ["S", "4e", 0, 0, 0.0969], ["S", "4e", 0, 0, 0.3004]], "relaxed_in": "r²SCAN+rVV10", "starting_structure": "a calculated one from the Alexandria database"}, "ground_state": {"method": "r²SCAN+rVV10", "program": "dft", "energy_above_hull_meV_per_atom": 15, "magnetic_order": "none"}, "notes_on_the_results": {"notes": ["The conductivity would be 22% higher without four-phonon scattering, and unchanged in the relaxation-time approximation.", "Our own correction for the longest sound waves, which phono3py's mesh samples poorly, gives 9% of the conductivity.", "The grains' walls are taken to scatter every phonon. The conductivity in grains includes 0.26 W/(m K) of tunnelling, which was calculated again with the walls' scattering added to the modes' widths. The values by axis within one grain include tunnelling.", "Tunnelling isn't calculated again for the mean values without four-phonon scattering and with one isotope of each element, but is held at 0.26 W/(m K).", "By the fitted force constants, the lowest optical mode at Γ is 55 cm⁻¹, moving the atoms mostly perpendicular to c, with 77% of its kinetic energy on Sr (56% on Sr2 and 22% on Sr1) and 23% on S (16% on S2); and the lowest mode of the waves that double the cell, at the zone-boundary point q = (0, 0, 1), is 30 cm⁻¹, moving the atoms mostly perpendicular to c, with 74% of its kinetic energy on Sr (55% on Sr1 and 20% on Sr2) and 26% on S (19% on S3). Under 40 cm⁻¹ the fit can be off by tens of cm⁻¹, and can hide a weak instability. A mode can be low because its atoms are heavy, so these shares needn't show which atom is held most loosely.", "A separate calculation of its harmonic spectrum, by frozen waves, found no imaginary mode at its own wavevectors."]}, "run_times": {"this_property": ["Drawing of randomly displaced supercells: 1 s on 4 vCPUs (AMD EPYC).", "r²SCAN+rVV10 single point, 84 runs: from 5 s (50 atoms, 4 k-points) to 23 s (50 atoms, 18 k-points) on 16 vCPUs, summing to 16 min.", "r²SCAN+rVV10 single point, 2 runs (40 atoms, 4 k-points): 19 to 21 s each on 4 vCPUs (AMD EPYC).", "r²SCAN DFPT permittivity and Born charges with their ground state (10 atoms, 81 k-points, further k-points of its own for the field's response): 19 s on 16 vCPUs (AMD EPYC).", "phono3py and FourPhonon, phonon Boltzmann transport with three-phonon scattering and randomly sampled four-phonon processes, after a fit of force constants to given forces (10 atoms, 1,014 three-phonon q-points): 4.4 min on 16 vCPUs (AMD EPYC).", "Together these used 5.5 vCPU-hours."]}}